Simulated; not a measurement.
{"formula": "Ba2P2Se6", "space_group": "P2_1/c", "property": "point defect", "of": {"defect": "P vacancy"}, "method": {"name": "r²SCAN+rVV10 supercell at one k-point, searched from several starting structures in PBEsol, corrected for its size, and set against HSE06's band edges", "program": "VASP 6.6.1, with our DFT code for the band edges and the permittivity, and pydefect 0.10.1 for the correction", "known_error": "This sort of defect wasn't checked systematically, but donors' levels deeper than 0.1 eV were 0.4 eV from measured ones on average, and anion vacancies' 0.6 eV; formation energies were 0.5 eV off for Schottky and Frenkel pairs, nearly all in halides, and a like calculation of neutral oxygen vacancies was 0.8 eV off."}, "notes": ["Charges from +3 to −1 were calculated, in a supercell of 60 atoms whose images lie 10.6 Å apart. There, at one mean-value k-point, away from Γ, VASP relaxed 16 defect structures with PBEsol, and then, with r²SCAN+rVV10, the best at each charge that the defect held. A relaxation stops, often at its first step in the second functional, once it is predicted to gain under 4 meV more in the first or 8 meV in the second, and that gain is counted. One that runs out of steps may have up to 50 meV left. The size correction (after Kumagai and Oba) uses a static permittivity of 8.8 to 10.3 by axis.", "The remaining notes are on the crystal's structure and ground state.", "The gap in r²SCAN+rVV10 is typically 20 to 30% too narrow, by our tests."], "caution": "Some of these results are doubtful; see the notes after them.", "values": {"host_band_gap_eV": 3.13, "stable_charges": null, "transition_levels": [{"charges": "+1/-1", "above_valence_band_eV": 1.72, "below_conduction_band_eV": 1.41}], "formation_energy_with_fermi_level_at_valence_band_top_eV": {"+3": 0.19, "+2": 0.29, "+1": -0.08, "0": 1.78, "-1": 3.36}, "formation_energy_with_fermi_level_in_mid_gap_eV": 1.48, "growth_for_these_energies": {"favours_the_defect": "most", "chemical_potentials_from_elements_at_0_K_eV": {"P": -1.01}, "in_equilibrium_with": ["solid BaSe₃ from the Materials Project"]}, "opposite_growth": {"chemical_potentials_from_elements_at_0_K_eV": {"P": 0.0}, "in_equilibrium_with": ["elemental P"], "adds_to_formation_energy_eV": 1.01}, "capture_of_a_carrier": {"charge_before": -1, "captures": "hole", "zero_phonon_line_eV": 1.58, "relaxation_energy_eV": 0.7, "mean_phonon_energy_meV": null, "huang_rhys_factor": null, "classical_barrier_to_nonradiative_capture_eV": null, "emission_peak_if_radiative_eV": 0.89, "emission_width_at_300_K_eV": 0.45}}, "structure": {"cell": {"a": 7.045, "b": 7.857, "c": 12.437, "beta": 123.68}, "sites": [["Ba", "4e", 0.2099, 0.0921, 0.2499], ["P", "4e", 0.1049, 0.6117, 0.0598], ["Se", "4e", 0.1455, 0.2022, 0.9633], ["Se", "4e", 0.2839, 0.7063, 0.9734], ["Se", "4e", 0.3257, 0.5175, 0.2571]], "relaxed_in": "r²SCAN+rVV10", "starting_structure": "a measured one from the Crystallography Open Database"}, "ground_state": {"method": "r²SCAN+rVV10", "program": "our DFT code", "energy_above_hull_meV_per_atom": 0, "magnetic_order": "none"}, "notes_on_the_results": {"notes": ["Aligned by the mean electrostatic potential, HSE06's valence-band top lies 0.33 eV below r²SCAN+rVV10's, and its conduction-band bottom 0.26 eV above r²SCAN+rVV10's, whose gap is 2.54 eV with the supercell's settings. Unless it is said below, a deep level stays put while those edges move, so its depth changes by that edge's shift.", "The level (+1/−1) takes more than one electron at once (negative U), and there the charge 0 lies 0.14 eV higher.", "At a charge of +1, one Se atom nearby moves 1.9 Å, into the empty site, and then has 2 Se at 2.34 Å and 1 P at 2.42 Å. At a charge of −1, its 3 nearest Se (at first 2.19 Å away) move about 0.25 Å inwards, and its nearest P (at first 2.25 Å away) moves about 0.05 Å inwards, and 4 atoms have between them formed 1 P–Se bond of 2.26 Å and 1 Se–Se bond of 2.41 Å.", "At a charge of +3 it or the atoms near it can rearrange, but the best such structure that was found misses being stable by 0.28 eV where it comes nearest: one Se atom nearby moves 2.1 Å, and then has 2 Se at 2.36 to 2.48 Å, while one other Se atom moves 1.4 Å towards the site, and 5 atoms have between them formed 3 Se–Se bonds of 2.33 to 2.48 Å and 1 P–Se bond of 2.37 Å.", "At a charge of −1 the defect can capture a hole from the valence-band top, which frees 1.58 eV. The atoms then rearrange, by 24.2 amu^½ Å in mass-weighted distance, and give 0.70 eV to phonons, so the emission peaks at 0.89 eV. Of that relaxation, 0.11 eV is the correction for the cell's size, mostly for the ions' polarisation beyond it. The motion and its forces are only those within the cell. An atom moves by 1.5 Å or more, so that distance is too long if a like site lies nearer. By the forces that set off that motion, the phonons' mean energy is 13 meV, and so the Huang–Rhys factor is 54. That makes the band 0.22 eV wide at half its height in the cold, and 0.45 eV at 300 K. The two states' parabolas cross 0.28 eV up, which is the classical barrier to capture without light. Any error in HSE06's gap passes into these energies. This capture is at the level (0/−1), 1.58 eV above the valence-band top and 1.55 eV below the conduction-band bottom. That isn't among the levels above, since the state at a charge of 0 misses being stable by 0.14 eV where it comes nearest. In that state, with one unpaired electron and 85% of the atoms' spin on three Se, one Se atom nearby moves 1.9 Å, into the empty site, and then has 1 P at 2.38 Å and 2 Se at 2.50 to 2.53 Å. One pair of parabolas doesn't describe so long a move, so the phonons' energy, the Huang–Rhys factor and the barrier can't be trusted. In our tests in GaN, this method's emission peaks were 0.15 to 0.9 eV too low.", "A separate search, for the crystal's doping limits, found this defect lower, with a formation energy at the valence-band top of 6.28 eV at a charge of −2, 8.58 eV at −3 and 11.59 eV at −4. So which charges are stable isn't settled, nor is any level or energy that this undercuts.", "These numbers aren't settled, and are only for information. The charges that came out stable are +1 and −1.", "With the Fermi level less than 0.08 eV above the valence-band top its energy is below zero, so it would form until it had pushed the Fermi level back.", "At a charge of +1 it has in effect become Se on P's site beside a vacancy of Se. No barrier to that change was calculated, so a plain vacancy may persist, with other levels. Only the nearest neighbours are listed, so longer bonds may be left out. HSE06 often makes so wide a gap too narrow, by a few tenths of an eV or, in the widest, by over 2 eV, so levels may lie further from one edge or both than is given, and one just inside the true gap may be missed. The edges' error also passes into the formation energies of charged states, and of those with a shallow or localised carrier.", "The remaining notes are on the crystal's structure and ground state.", "Learned potentials relaxed some other structures of this formula and put them higher, and DFT didn't calculate them, so one may still be lower."]}, "run_times": {"this_property": ["Our DFT code, r²SCAN single point, 2 runs (20 atoms): 11 s (24 k-points) and 58 s (72 k-points) on 4 vCPUs (Intel Xeon).", "Our DFT code, r²SCAN single point with band energies, 2 runs (20 atoms, 24 k-points): 19 s (bands at 65 k-points) and 27 s (bands at 55 k-points) on 16 vCPUs (AMD EPYC).", "Our DFT code, r²SCAN single point with band energies, 2 runs (20 atoms): 26 s (24 k-points, bands at 15 k-points) and 27 s (36 k-points, bands at 4 k-points) on 4 vCPUs.", "Our DFT code, HSE06 single point with band energies (20 atoms, 24 k-points, bands at 3 k-points): 3.5 min on 32 vCPUs (AMD EPYC).", "Our DFT code, r²SCAN DFPT Γ-point phonons, permittivity and Born charges with their ground state (20 atoms, 36 k-points, further k-points of its own for the field's response): 2.4 min on 16 vCPUs (AMD EPYC).", "pydefect, finite-size charge corrections, 18 runs: 1 to 3 s each on 4 vCPUs (AMD EPYC), summing to 44 s.", "Its runs, timed or not, include those on the perfect crystal, and any on an element, but not those behind its hull of competing phases."]}}